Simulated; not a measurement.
{"formula": "CaAg2SbS4", "space_group": "I-4m2", "property": "relaxed structure and formation energy", "method": {"name": "r²SCAN", "program": "dft", "known_error": "On compounds other than oxides and halides in our tests, it missed measured formation enthalpies by 0.06 eV per atom and volumes by 1.6% on average. Its competing phases and elements may have used any of our builds. Put on one zero, their energies agreed within 0.13 meV per atom in nine of ten, but about one magnetic run in fifty ended in another state."}, "notes": ["A learned potential took the relaxation's first steps, and DFT finished it. No distortion of lower symmetry was looked for, except any that an order of spins or orbitals brings, so the crystal may be unstable against one.", "The values with spin–orbit coupling rest on a further run, with no atom moved. All the others leave it out.", "The hull is built from a list of measured and predicted phases of these elements, in the same method. Most of those were relaxed by a learned potential and then loosely by DFT, which in a few left the potential's cell as it was.", "In our tests the cohesive energies of 22 transition metals missed by 0.4 eV per atom on average, and a compound carries its elements' errors in proportion.", "The states at the Fermi level are averaged over about 0.1 eV.", "A label such as Ag1 counts that element's sites, in the structure's order.", "The formation energy is relative to fcc Ag, fcc Ca, rhombohedral Sb and orthorhombic S₈.", "Our list of phases has no other structure of this formula, so none was compared."], "structure": {"cell": {"a": 5.409, "c": 11.47}, "sites": [["Ag", "2a", 0, 0, 0], ["Ag", "2c", 0, 0.5, 0.25], ["Ca", "2b", 0, 0, 0.5], ["Sb", "2d", 0, 0.5, 0.75], ["S", "4e", 0, 0, 0.251], ["S", "4f", 0, 0.5, 0.514]], "relaxed_in": "r²SCAN", "before_relaxation": {"source": "a calculated one from the Alexandria database", "space_group": "I-4m2", "cell": {"a": 5.429, "c": 11.58}, "sites": [["Ag", "2a", 0, 0, 0], ["Ag", "2c", 0, 0.5, 0.25], ["Ca", "2b", 0, 0, 0.5], ["Sb", "2d", 0, 0.5, 0.75], ["S", "4e", 0, 0, 0.2512], ["S", "4f", 0, 0.5, 0.5145]]}}, "values": {"formation_energy_eV_per_atom": -0.706, "energy_above_hull_meV_per_atom": 70, "cohesive_energy_eV_per_atom": 3.48, "band_gap_eV": 0.0, "states_at_fermi_level_per_eV_per_atom": 0.36, "unenhanced_sommerfeld_coefficient_mJ_per_K2_per_mol_of_atoms": 0.84, "density_g_per_cm3": 5.01, "volume_Å3_per_atom": 20.97, "magnetic_order": "none", "formation_energy_with_spin_orbit_eV_per_atom": -0.702, "band_gap_with_spin_orbit_eV": 0.0, "states_at_fermi_level_with_spin_orbit_per_eV_per_atom": 0.36, "dimensions_of_bonding": 3, "is_polar": false, "nearest_neighbours_Å": {"Ag–S": 2.7, "Sb–S": 2.7, "Ca–S": 2.71}, "neighbours": {"Ag1": "6 S (4 at 2.71 and 2 at 2.88 Å) [AgS₆ octahedron, angles 87 to 93°]", "Ag2": "6 S (4 at 2.70 and 2 at 3.03 Å) [AgS₆ octahedron, uneven bonds]", "Ca": "6 S (4 at 2.71 and 2 at 2.86 Å) [CaS₆ octahedron, angles 87 to 93°]", "Sb": "6 S (4 at 2.70 and 2 at 2.71 Å) [SbS₆ octahedron]", "S1": "3 Ag (2 at 2.70 and 1 at 2.88 Å), 2 Sb at 2.70 Å and 1 Ca at 2.86 Å", "S2": "1 Sb at 2.71 Å, 3 Ag (2 at 2.71 and 1 at 3.03 Å) and 2 Ca at 2.71 Å"}, "shortest_distances_of_other_pairs_Å": {"Ag–Ca": 3.82, "Ag–Sb": 3.82, "Ag–Ag": 3.94, "Ca–Sb": 3.94}, "lowest_mixture_of_other_formulas": [{"formula": "AgSbS2", "space_group": "C2/c", "share_of_atoms": 0.333, "formation_energy_eV_per_atom": -0.264, "structure_is_from": "the Materials Project"}, {"formula": "Ag3SbS3", "space_group": "P2_1/c", "share_of_atoms": 0.292, "formation_energy_eV_per_atom": -0.218, "structure_is_from": "the Materials Project"}, {"formula": "CaS", "space_group": "Fm-3m", "share_of_atoms": 0.25, "formation_energy_eV_per_atom": -2.461, "structure_is_from": "the Materials Project"}, {"formula": "AgS2", "space_group": "Pa-3", "share_of_atoms": 0.125, "formation_energy_eV_per_atom": -0.08, "structure_is_by_analogy": true}], "energy_above_that_mixture_meV_per_atom": 70}, "notes_on_the_results": {"notes": ["Through its 6 S, Ag1 shares edges with 4 Ag, 4 Ca and 4 Sb, and corners with 4 Ag (Ag–S–Ag 173°) and 2 Ca. Through its 6 S, Ag2 shares edges with 4 Ag, 4 Ca and 4 Sb, and corners with 4 Ag (Ag–S–Ag 180°) and 2 Sb. Through its 6 S, Ca shares edges with 8 Ag and 4 Sb, and corners with 2 Ag and 4 Ca (Ca–S–Ca 173°). Through its 6 S, Sb shares edges with 8 Ag and 4 Ca, and corners with 2 Ag and 4 Sb (Sb–S–Sb 180°).", "No lower state came from starting with parallel spins."]}, "run_times": {"relaxation_and_ground_state": ["The learned potential PET-MAD, first guess at the structure, which DFT may not use (8 atoms): 15 s on 4 vCPUs (AMD EPYC).", "r²SCAN single point, 5 runs (8 atoms): from 10 s to 14 s (both of those: 200 k-points, spin-polarised, light settings) on 4 vCPUs (AMD EPYC), summing to 60 s.", "r²SCAN relaxation (8 atoms, 245 k-points, 5 steps): 21 s on 4 vCPUs (AMD EPYC).", "r²SCAN single point with band energies (8 atoms, 256 k-points, bands at 114 k-points): 23 s on 4 vCPUs (AMD EPYC).", "r²SCAN single point with density of states (8 atoms, 147 k-points, 1,176-point k-mesh for the density of states): 27 s on 4 vCPUs (AMD EPYC).", "r²SCAN+SOC single point with density of states (8 atoms, 147 k-points, 1,176-point k-mesh for the density of states): 22 s on 16 vCPUs (AMD EPYC).", "Together these used 16 vCPU-minutes."]}}